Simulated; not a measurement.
{"formula": "C9H7FO4", "space_group": "P-1", "property": "effective masses", "method": {"name": "r²SCAN+rVV10 without spin–orbit coupling or phonons, as the bare bands' conductivity masses, averaged over each edge's carriers at 300 K", "program": "The DFT code and BoltzTraP2 26.3.1"}, "notes": ["A carrier's mass is the harmonic mean over directions.", "The distance to the next band is the least at one k-point, among the states within 0.1 eV of the edge.", "Values are capped at 50 mₑ. A heavier mass is only rough, and the interpolation's noise can make it far too light.", "Coordinates of k are in the reciprocal axes of the conventional cell.", "The remaining notes are on the crystal's structure and ground state.", "In a crystal of molecules, the gap in r²SCAN+rVV10 was typically 35 to 45% narrower than by G₀W₀ in our tests."], "values": {"electron_mass_mₑ": 5.5, "electron_masses_by_direction_mₑ": {"at 2° from a": 2.2, "at 3° from the normal to the ac plane": 14, "at 9° from the normal to the ab plane": 49}, "electron_density_of_states_mass_mₑ": 6.2, "effective_density_of_conduction_states_at_300_K_per_cm3": 3.9e+20, "conduction_bottom_at": "zone-boundary point k = (0.5, −0.5, 0)", "distance_to_the_next_conduction_band_eV": 0.17, "hole_mass_mₑ": 10, "hole_masses_by_direction_mₑ": {"at 3° from b": 3.9, "at 18° from the normal to the ab plane": 35, "at 19° from [10−1]": "over 50"}, "hole_density_of_states_mass_mₑ": 11, "effective_density_of_valence_states_at_300_K_per_cm3": 9.5e+20, "valence_top_at": "zone-boundary point k = (0.5, −0.5, 0)", "distance_to_the_next_valence_band_eV": 0.05}, "structure": {"cell": {"a": 7.385, "b": 7.102, "c": 8.171, "alpha": 98.04, "beta": 107.69, "gamma": 98.57}, "sites": [["C", "2i", -0.0056, 0.4435, 0.2785], ["C", "2i", 0.0605, 0.7027, 0.8715], ["C", "2i", 0.0759, 0.2759, 0.0441], ["C", "2i", 0.1778, 0.5603, 0.3427], ["C", "2i", 0.255, 0.8301, 0.9326], ["C", "2i", 0.2605, 0.3897, 0.1064], ["C", "2i", 0.2639, 0.0939, 0.468], ["C", "2i", 0.3116, 0.5325, 0.2568], ["C", "2i", 0.49, 0.3447, 0.682], ["H", "2i", 0.1124, 0.5336, 0.6591], ["H", "2i", 0.152, 0.1807, 0.4455], ["H", "2i", 0.2183, 0.6732, 0.4582], ["H", "2i", 0.2575, 0.0048, 0.3466], ["H", "2i", 0.2485, 0.0063, 0.5642], ["H", "2i", 0.3609, 0.3703, 0.0357], ["H", "2i", 0.4675, 0.9257, 0.8579], ["O", "2i", 0.3371, 0.8324, 0.8107], ["O", "2i", 0.3322, 0.9256, 0.0828], ["O", "2i", 0.3742, 0.3562, 0.7595], ["O", "2i", 0.4531, 0.2199, 0.5323], ["F", "2i", 0.0312, 0.1404, 0.899]], "relaxed_in": "r²SCAN+rVV10", "starting_structure": "a measured one from the Crystallography Open Database"}, "ground_state": {"method": "r²SCAN+rVV10", "program": "dft", "energy_above_hull_meV_per_atom": 225, "magnetic_order": "none"}, "notes_on_the_results": {"notes": ["Holes, whose edge lies at the zone-boundary point k = (0.5, −0.5, 0): 3.85 mₑ at 3° from b, 34.9 at 18° from the normal to the ab plane and 150 at 19° from [10−1], with a harmonic mean of 10.2. Their density-of-states mass, with all bands and valleys, is 11.3 mₑ. At the edge's own wavevector, the next band lies 0.23 eV lower. Among the states within 0.1 eV of the edge, that vertical distance falls to about 0.05 eV.", "The remaining notes are on the crystal's structure and ground state.", "Its volume ends 11% smaller and its cell's b ends 6% shorter than in the measured structure from which it began. The calculation leaves out thermal and zero-point expansion."], "on_the_method": {"known_error": "We have no test on crystals of molecules or on bands as narrow as its electrons' and holes', whose masses depend strongly on the functional, and whose real carriers often hop as small polarons."}}, "run_times": {"this_property": ["r²SCAN+rVV10 single point with band energies, 4 runs (42 atoms, 36 k-points): from 15 s (bands at 71 k-points) to 28 s (bands at 320 k-points) on 16 vCPUs (AMD EPYC), summing to 88 s.", "BoltzTraP2, band interpolation and Boltzmann transport (42 atoms, 7 bands, 321 irreducible k-points): 4 s on 4 vCPUs (AMD EPYC).", "Together these used 24 vCPU-minutes."]}}